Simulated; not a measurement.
{"formula": "La3OsCl3", "space_group": "P2_1/m", "property": "Bader charges", "method": {"name": "r²SCAN+rVV10, with Bader's analysis of the density", "program": "our DFT code", "known_error": "In our tests on over 100 crystals, our DFT code's and VASP's mean charges of an element differed by 0.01 e in the median, and by about 0.3 e at most, in perchlorates, where our DFT code's match a calculation with all the electrons."}, "notes": ["Sites are numbered by element in the order of the structure's list, and are given only where an element's atoms differ by 0.05 e or more.", "A Bader charge is not an oxidation state: in a salt it's usually smaller, and in an alloy it also counts how the atoms share the space.", "Our own script averages the atoms' charges, and gives any maximum of the density on a bond between two like atoms of a non-metal or metalloid to those atoms.", "Electrons between the atoms, as in an electride, count as an atom's unless the density has a maximum there.", "The values leave out spin–orbit coupling."], "caution": "The crystal's structure or ground state is in some doubt; see the notes after the results.", "values": {"mean_charges_e": {"La": 1.5, "Os": -2.09, "Cl": -0.81}, "charges_of_unlike_sites_e": {"La1": 1.39, "La2": 1.59, "La3": 1.53, "Cl1": -0.81, "Cl2": -0.85, "Cl3": -0.76}, "mean_basin_volumes_Å3": {"La": 24.0, "Os": 33.5, "Cl": 33.7}}, "structure": {"cell": {"a": 8.721, "b": 4.244, "c": 11.643, "beta": 97.25}, "sites": [["La", "2e", 0.1, 0.25, 0.3869], ["La", "2e", 0.1506, 0.25, 0.8593], ["La", "2e", 0.6467, 0.25, 0.3627], ["Os", "2e", 0.1337, 0.25, 0.6375], ["Cl", "2e", 0.0895, 0.25, 0.1193], ["Cl", "2e", 0.6204, 0.25, 0.6225], ["Cl", "2e", 0.6178, 0.25, 0.1082]], "relaxed_in": "r²SCAN+rVV10", "starting_structure": "a calculated one from the Alexandria database"}, "ground_state": {"method": "r²SCAN+rVV10", "program": "our DFT code", "energy_above_hull_meV_per_atom": 0, "magnetic_order": "none"}, "notes_on_the_results": {"notes": ["The basins leave out 3% of the cell, where the density is under 0.001 electrons per bohr³.", "The remaining notes are on the crystal's structure and ground state.", "The ground state's bands, in r²SCAN+rVV10, touch or overlap only slightly, and that functional can close a real gap."]}, "run_times": {"this_property": ["Our DFT code, r²SCAN+rVV10 single point with Bader charges (14 atoms, 216 k-points): 29 s on 16 vCPUs (Intel Xeon)."]}}